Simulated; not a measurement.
{"formula": "LiCuNpS3", "space_group": "Cmcm", "property": "Mössbauer parameters", "of": {"nucleus": "237Np"}, "method": {"name": "r²SCAN", "program": "dft", "known_error": "In our tests its isomer shifts missed 6 measured ones by 6 mm/s on average, of a range of 92."}, "notes": ["The parameters are for atoms at rest. They are calculated with harder PAW data than usual. Velocities are for the γ ray of 59.54 keV. The coupling is eQVzz, for the ground level's tabulated quadrupole moment Q of +3886 mb (Stone, IAEA, INDC(NDS)-0833, 2021).", "The isomer shift is against NpAl₂, from the density at the nucleus by a straight line that is fitted to the measured shifts of 6 sites. So few sites, of which only one is in a metal, make the known error itself unsure. The one of Np(VI) was missed by 16 mm/s when it was left out of the fit. We haven't compared this nucleus's calculated couplings with measured ones.", "Spin–orbit coupling is left out, which can move the gradients at and beside Np. In our tests it moved some heavy elements' by next to nothing, and Bi's in Bi₂Se₃ by over half.", "The gradients are those of the magnetic state, whose order, uneven filling of the orbitals or slight distortion can give a site a gradient or an asymmetry that the structure's symmetry forbids.", "The remaining notes are on the crystal's structure and ground state.", "A partly filled 5f shell has several states in r²SCAN, and a calculation can end in one that is up to 0.1 eV per atom above the lowest, with another gap and another ranking of the magnetic orders.", "The ground state's moments on neptunium are the spins alone, without the orbital moments that spin–orbit coupling brings. The real moments on neptunium, and their order, may be quite different, or they may vanish.", "r²SCAN puts the filled 5f levels of neptunium too high and the empty ones too low, so the real gap may be much wider than r²SCAN's.", "r²SCAN can choose the wrong magnetic order, or give one to a crystal that really has none."], "structure": {"cell": {"a": 3.872, "b": 12.123, "c": 10.338}, "sites": [["Li", "4c", 0, 0.2492, 0.25], ["Cu", "4c", 0, 0.5231, 0.25], ["Np", "4a", 0, 0, 0], ["S", "4c", 0, 0.914, 0.25], ["S", "8f", 0, 0.3613, 0.5777]], "relaxed_in": "r²SCAN", "starting_structure": "a calculated one from the Open Quantum Materials Database"}, "values": {"sites": {"Np": {"isomer_shift_mm_per_s": 1, "quadrupole_coupling_mm_per_s": null}}}, "ground_state": {"method": "r²SCAN", "program": "dft", "energy_above_hull_meV_per_atom": 6, "magnetic_order": "antiferromagnetic"}, "notes_on_the_results": {"notes": ["At Np the calculation gives a quadrupole coupling eQVzz of +41.22 mm/s, from Vzz = +21.1 at 74° to its shortest bond (to S) and η = 0.57, with Vzz in 10²¹ V/m².", "No quadrupole coupling is given as a value, since the f shell may be partly filled, and this calculation can't be relied on for which of its orbitals are filled.", "No hyperfine field is given, since at Np it usually comes mostly from the 5f electrons' orbital moment, which needs spin–orbit coupling."]}, "run_times": {"this_property": ["r²SCAN single point with electric field gradients (24 atoms, 80 k-points, spin-polarised, 800 eV cutoff): 7.8 min on 16 vCPUs (Intel Xeon)."]}}